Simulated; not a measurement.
{"formula": "Fe3Rh4", "space_group": "I4/mmm", "property": "magnetic moments under pressure", "method": {"name": "r²SCAN, from cells of slightly less and more volume with the shape and atoms relaxed, at 0 K", "program": "dft", "known_error": "In our tests of r²SCAN on three strongly magnetic metals, the net moment's fall with pressure was within 12% of the measured one in two of them, but three times too small in YFe₂, and in 29 crystals whose d ln m/d ln V was 1 or more, another meta-GGA found no magnetic order in half, and typically differed by a factor of two in the rest."}, "notes": ["The remaining notes are on the crystal's structure and ground state.", "r²SCAN puts the magnetic metals Cr, Fe and Co too low in energy beside many of their compounds, so one that has been made can seem unstable, most of all where that element is among its competing phases.", "r²SCAN can give a metal moments that are too large, or that the real one lacks, and can choose the wrong order."], "caution": "The crystal's structure or ground state is in some doubt; see the notes after the results.", "values": {"log_moment_slope_with_log_volume": 0.37, "hydrostatic_bulk_modulus_GPa": 212}, "structure": {"cell": {"a": 2.943, "c": 21.799}, "sites": [["Fe", "2a", 0, 0, 0], ["Fe", "4e", 0, 0, 0.2837], ["Rh", "4e", 0, 0, 0.1506], ["Rh", "4e", 0, 0, 0.4327]], "relaxed_in": "r²SCAN", "starting_structure": "a calculated one from the Alexandria database"}, "ground_state": {"method": "r²SCAN", "program": "dft", "energy_above_hull_meV_per_atom": 101, "magnetic_order": "ferromagnetic"}, "notes_on_the_results": {"notes": ["With 2% less and more volume (steps of 0.02 in ln V), and the shape and atoms relaxed, in the same magnetic order, the pressure changes by +4.45 and −4.02 GPa, which is a bulk modulus of 212 GPa. Each 1% of volume changes a by 0.36% and c by 0.29%.", "The integral of the spin density's size, which is 2.11 μB per atom, changes by −0.75% when squeezed and by +0.75% when stretched, so d ln m/d ln V is 0.37. The net moment changes by −0.070 and +0.070 μB per formula unit.", "The remaining notes are on the crystal's structure and ground state.", "The crystal's relaxation moved far from the starting structure.", "The ground state leaves out spin–orbit coupling, which is strong on Rh, and can change or remove the moments, and with them the order and any gap."]}, "run_times": {"this_property": ["r²SCAN relaxation in a fixed cell, 5 runs (7 atoms, 1,152 k-points, spin-polarised): from 11 s (2 steps) to 31 s (4 steps) on 16 vCPUs (Intel Xeon), summing to 1.7 min."]}}